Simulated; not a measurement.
{"formula": "NaTl2MoCl6", "space_group": "R-3m", "property": "relaxed structure and formation energy", "method": {"name": "r²SCAN+U+rVV10 (U = 2.7 eV on Mo)", "program": "our DFT code", "known_error": "On oxides and halides with a U in our tests, it missed measured formation enthalpies by 0.03 eV per atom and volumes by 2% on average. Its competing phases and elements may have used any of our builds. Put on one zero, their energies agreed within 0.13 meV per atom in nine of ten, but about one magnetic run in fifty ended in another state."}, "notes": ["A learned potential took the relaxation's first steps, and DFT finished it. No distortion of lower symmetry was looked for, except any that an order of spins or orbitals brings, so the crystal may be unstable against one.", "The values with spin–orbit coupling rest on a further run, with no atom moved and the spins started along c. All the others leave it out. In our tests on six compounds, our DFT code and VASP differed by 0.01 eV per atom on average in the coupling's effect on the formation energy.", "The hull is built from a list of measured and predicted phases of these elements, in the same method. Most of those were relaxed by a learned potential and then loosely by DFT, which in a few left the potential's cell as it was.", "The energies of the metals with a U, and of O₂, F₂ and Cl₂, each have a shift that is fitted to measured formation enthalpies.", "A label such as Tl1 counts that element's sites, in the structure's order.", "The formation energy is relative to bcc Na, hcp Tl, Mo's fitted energy and Cl₂'s fitted energy.", "Our list of phases has no other structure of this formula, so none was compared.", "Its gap is called direct or indirect in the zone of the magnetic cell, which is twice as large as the crystal's primitive cell and folds its bands.", "r²SCAN+U+rVV10 can choose the wrong magnetic order, or give one to a crystal that really has none."], "caution": "Some of these results are doubtful; see the notes after them.", "values": {"formation_energy_eV_per_atom": -1.417, "energy_above_hull_meV_per_atom": 5, "band_gap_eV": 3.61, "gap_is_direct": false, "least_direct_gap_eV": 3.63, "density_g_per_cm3": 4.53, "volume_Å3_per_atom": 27.13, "magnetic_order": "antiferromagnetic", "kind_of_order_is_decided_in_this_method": true, "net_moment_μB_per_formula_unit": 0.0, "formation_energy_with_spin_orbit_eV_per_atom": -1.377, "band_gap_with_spin_orbit_eV": 3.48, "dimensions_of_bonding": 3, "is_polar": false, "nearest_neighbours_Å": {"Mo–Cl": 2.45, "Na–Cl": 2.65, "Tl–Cl": 3.27}, "neighbours": {"Na": "6 Cl (3 at 2.65 and 3 at 2.72 Å) [NaCl₆ octahedron, angles 80 to 97°]", "Tl1 and Tl2": "9 Cl at 3.27 to 3.53 Å", "Mo1 and Mo2": "6 Cl at 2.45 to 2.47 Å [MoCl₆ octahedron]", "Cl1 and Cl2": "1 Mo at 2.45 to 2.47 Å, 1 Na at 2.65 to 2.72 Å and 3 Tl at 3.27 to 3.53 Å"}, "shortest_distances_of_other_pairs_Å": {"Na–Mo": 3.24}, "lowest_mixture_of_other_formulas": [{"formula": "Tl3Mo2Cl9", "space_group": "R3m", "share_of_atoms": 0.7, "formation_energy_eV_per_atom": -1.269, "structure_is_from": "our own calculations"}, {"formula": "NaCl", "space_group": "Fm-3m", "share_of_atoms": 0.2, "formation_energy_eV_per_atom": -2.091, "structure_is_from": "the Materials Project"}, {"formula": "TlCl", "space_group": "Pm-3m", "share_of_atoms": 0.1, "formation_energy_eV_per_atom": -1.158, "structure_is_from": "the Materials Project"}], "energy_above_that_mixture_meV_per_atom": 5}, "structure": {"cell": {"a": 7.044, "c": 37.884}, "sites": [["Na", "6c", 0, 0, 0.0856], ["Tl", "6c", 0, 0, 0.1967], ["Tl", "6c", 0, 0, 0.3633], ["Mo", "3a", 0, 0, 0], ["Mo", "3b", 0, 0, 0.5], ["Cl", "18h", 0.1657, 0.8343, 0.9625], ["Cl", "18h", 0.1641, 0.8359, 0.5372]], "relaxed_in": "r²SCAN+U+rVV10 (U = 2.7 eV on Mo)", "before_relaxation": {"source": "a calculated one from the Alexandria database", "space_group": "R-3m", "cell": {"a": 7.213, "c": 39.584}, "sites": [["Na", "6c", 0, 0, 0.0862], ["Tl", "6c", 0, 0, 0.1923], ["Tl", "6c", 0, 0, 0.3588], ["Mo", "3a", 0, 0, 0], ["Mo", "3b", 0, 0, 0.5], ["Cl", "18h", 0.1604, 0.8396, 0.9638], ["Cl", "18h", 0.1614, 0.8386, 0.5356]]}}, "notes_on_the_results": {"notes": ["Through its 6 Cl, Na shares faces with 1 Tl and 1 Mo, edges with 6 Tl, and corners with 3 Tl and 3 Mo. Through its 9 Cl, Tl1 shares faces with 1 Na, 3 Tl and 3 Mo, edges with 3 Na, and corners with 6 Tl. Through its 9 Cl, Tl2 shares faces with 3 Tl and 3 Mo, edges with 3 Na, and corners with 3 Na and 6 Tl. Through its 6 Cl, Mo1 shares faces with 2 Na and 6 Tl. Through its 6 Cl, Mo2 shares faces with 6 Tl, and corners with 6 Na.", "Occupations of the d shells' natural orbitals, out of 1 for each spin, with U = 2.7 eV on Mo: Mo1, majority 0.99 × 3, 0.36 × 2 and minority 0.29 × 2, 0.10 × 3; Mo2, majority 0.99 × 3, 0.35 × 2 and minority 0.29 × 2, 0.10 × 3.", "Its band edges weren't searched for again with spin–orbit coupling, so its gap with that may be too wide.", "The gap in r²SCAN+U+rVV10 may be too narrow, but a U on Mo or W can also open a gap in a crystal that is really a metal."]}, "run_times": {"relaxation_and_ground_state": ["The learned potential PET-MAD, first guess at the structure, which DFT may not use (20 atoms): 10 s on 4 vCPUs (AMD EPYC).", "Our DFT code, r²SCAN+U+rVV10 single point, 3 runs (20 atoms, 25 k-points, spin-polarised): from 19 s (light settings) to 36 s on 4 vCPUs (Intel Xeon), summing to 77 s.", "Our DFT code, r²SCAN+U+rVV10 single point, 7 runs (spin-polarised, light settings): from 9 s (20 atoms, 32 k-points) to 36 s (40 atoms, 16 k-points) on 16 vCPUs, summing to 2.7 min.", "Our DFT code, r²SCAN+U+rVV10 relaxation, 5 runs (spin-polarised): from 8 s (20 atoms, 100 k-points, 2 steps) to 97 s (40 atoms, 50 k-points, 2 steps) on 16 vCPUs, summing to 2.5 min.", "Our DFT code, r²SCAN+U+rVV10 single point (20 atoms, 25 k-points, light settings): 49 s on 4 vCPUs (Intel Xeon).", "Our DFT code, r²SCAN+U+rVV10 single point (20 atoms, 25 k-points, light settings): 20 s on 16 vCPUs (AMD EPYC).", "Our DFT code, r²SCAN+U+rVV10 single point with band energies, 3 runs (40 atoms, spin-polarised): from 15 s (9 k-points, bands at 11 k-points) to 3.1 min (50 k-points, bands at 57 k-points) on 16 vCPUs, summing to 4.8 min.", "Our DFT code, r²SCAN+U+rVV10+SOC single point with band energies (40 atoms, 9 k-points, bands at 11 k-points): 45 s on 16 vCPUs (AMD EPYC).", "Together these used 3.1 vCPU-hours."]}}